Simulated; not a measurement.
{"formula": "FeCoAl2", "space_group": "I4/mmm", "property": "Bader charges", "method": {"name": "r²SCAN, with Bader's analysis of the density", "program": "our DFT code", "known_error": "In our tests on over 100 crystals, our DFT code's and VASP's mean charges of an element differed by 0.01 e in the median, and by about 0.3 e at most, in perchlorates, where our DFT code's match a calculation with all the electrons."}, "notes": ["A Bader charge is not an oxidation state: in a salt it's usually smaller, and in an alloy it also counts how the atoms share the space.", "Our own script averages the atoms' charges, and gives any maximum of the density on a bond between two like atoms of a non-metal or metalloid to those atoms.", "Electrons between the atoms, as in an electride, count as an atom's unless the density has a maximum there.", "The remaining notes are on the crystal's structure and ground state.", "r²SCAN puts the magnetic metals Cr, Fe and Co too low in energy beside many of their compounds, so one that has been made can seem unstable, most of all where that element is among its competing phases.", "r²SCAN can give a metal moments that are too large, or that the real one lacks, and can choose the wrong order."], "caution": "The crystal's structure or ground state is in some doubt; see the notes after the results.", "values": {"mean_charges_e": {"Fe": -1.63, "Co": -2.0, "Al": 1.81}, "mean_basin_volumes_Å3": {"Fe": 17.6, "Co": 18.3, "Al": 5.9}}, "structure": {"cell": {"a": 3.921, "c": 6.2}, "sites": [["Fe", "2a", 0, 0, 0], ["Co", "2b", 0, 0, 0.5], ["Al", "4d", 0, 0.5, 0.25]], "relaxed_in": "r²SCAN", "starting_structure": "a calculated one from the Open Quantum Materials Database"}, "ground_state": {"method": "r²SCAN", "program": "our DFT code", "energy_above_hull_meV_per_atom": 25, "magnetic_order": "antiferromagnetic"}, "notes_on_the_results": {"notes": ["The remaining notes are on the crystal's structure and ground state.", "The crystal's relaxation began in space group Fm-3m with 4 atoms in the primitive cell, and didn't keep that symmetry.", "Another structure of this formula, one built by analogy with a form of CoNiAl₂, in space group P4/mmm, lies 10 meV per atom below the crystal.", "Against the structure on which the magnetic orders were first compared, the lowest one's relaxation strains the crystal by up to 8.7%."]}, "run_times": {"this_property": ["Our DFT code, r²SCAN single point with Bader charges (8 atoms, 968 k-points, spin-polarised): 37 s on 4 vCPUs (AMD EPYC)."]}}